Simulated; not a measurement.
{"formula": "Sr4RhO6", "space_group": "R-3c", "property": "vacancy", "of": {"defect": "Sr vacancy", "site": ["Sr", "6a", 0, 0, 0.25], "charge": 0}, "method": {"name": "r²SCAN supercell, relaxed in a fixed cell", "program": "dft", "known_error": "In 25 pure metals the vacancy's energy was 0.3 eV from the measured one on average and up to 1.1 eV off, and five vacancies other than O's in compounds with a gap were 0.2 to 1.1 eV too low; no alloy or metallic compound was checked, and of magnetic compounds only two oxides, whose O vacancies were 0.3 and 0.9 eV too high."}, "notes": ["It is in a ferromagnetic supercell of 88 atoms that repeats every 11.9 Å.", "In the compound the chemical potential of Sr is at most its element's, and wherever it is lower, the vacancy costs less by as much.", "Only the neutral defect was calculated, though in a crystal with a gap a charged one may cost less.", "An element's sites are numbered in the order in which the structure lists them.", "The remaining notes are on the crystal's structure and ground state.", "r²SCAN can choose the wrong magnetic order, or give one to a crystal that really has none."], "caution": "The crystal's structure or ground state is in some doubt; see the notes after the results.", "values": {"formation_energy_with_its_atom_put_in_its_element_eV": 5.89, "the_same_with_no_atom_moved_eV": 6.85, "element_as": "fcc Sr (space group Fm-3m, ferromagnetic in r²SCAN, unlike the real metal; the moments lower that metal by about 8 meV per Sr atom)", "change_of_net_moment_muB": 2.0}, "structure": {"cell": {"a": 9.725, "c": 11.852}, "sites": [["Sr", "6a", 0, 0, 0.25], ["Sr", "18e", 0.3677, 0, 0.25], ["Rh", "6b", 0, 0, 0], ["O", "36f", 0.0267, 0.1842, 0.4009]], "relaxed_in": "r²SCAN", "starting_structure": "a calculated one from the Materials Project"}, "ground_state": {"method": "r²SCAN", "program": "dft", "energy_above_hull_meV_per_atom": 0, "magnetic_order": "ferromagnetic", "kind_of_order_is_decided_in_this_method": false}, "notes_on_the_results": {"notes": ["Of the sites that DFT relaxed, the cheapest is Sr1.", "Relaxing moves the nearest atoms: 6 O by 0.03 Å outwards on average.", "The crystal's gap in r²SCAN is 0.11 eV, and the vacancy leaves 1.0 empty states in it, about 0.1 eV above the valence band.", "A learned potential (PET-OMat) gave DFT its first guess, and found no other low minimum by pushing the atoms around this vacancy. Four further starting structures for DFT, on one of the sites, had a new bond between two of the vacancy's anions. Those gave no clearly lower form. Also relaxed: Sr1 from a starting structure with bonded anions, 2.17 eV higher (its largest move is O's 1.10 Å, its shortest new contact is O–O at 1.45 Å and its highest filled level lies about 0.1 eV above the valence band); Sr1 from a starting structure with bonded anions, 2.26 eV higher (its largest move is O's 1.07 Å, its shortest new contact is O–O at 1.45 Å and its highest filled level lies about 0.0 eV above the valence band). Further sites were relaxed only with that potential, which puts Sr2 and another Sr2 higher, though it can misrank them.", "The remaining notes are on the crystal's structure and ground state.", "The magnetic order is undecided, since the lowest states are too close to rank with confidence.", "A distortion to a lower symmetry strains the crystal by up to 0.8% and shifts atoms by up to 0.04 Å, which is averaged out in the structure that is given.", "Without a U, the gap in r²SCAN of a compound with moments on an open d shell can be several times too narrow.", "The ground state leaves out spin–orbit coupling, which is strong on Rh, and can change or remove the moments, and with them the order and any gap."]}, "run_times": {"this_property": ["The learned potential PET-OMat, relaxations of a supercell with a vacancy (87 atoms, 3 defect positions): 56 s on 16 vCPUs (AMD EPYC).", "r²SCAN relaxation in a fixed cell, 7 runs (8 k-points, spin-polarised): from 2.1 min (88 atoms, 5 steps) to 4.8 min (87 atoms, 15 steps) on 16 vCPUs (AMD EPYC), summing to 23 min.", "r²SCAN single point, 8 runs (spin-polarised): from 22 s (22 atoms, 144 k-points) to 3.1 min (87 atoms, 36 k-points) on 16 vCPUs (AMD EPYC), summing to 9.8 min.", "r²SCAN single point (22 atoms, 32 k-points, spin-polarised): 25 s on 4 vCPUs (AMD EPYC).", "Together these used 9.1 vCPU-hours.", "Its runs, timed or not, include those on the perfect crystal, but not any shared ones behind its element's energy."]}}